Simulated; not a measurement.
{"formula": "Pb5SnS6", "space_group": "C2/m", "property": "orbital make-up of the electronic states", "method": {"name": "r²SCAN+rVV10, with Löwdin's projections of the states", "program": "our DFT code", "known_error": "In our tests on 61 crystals, our DFT code and VASP agreed within 0.05 eV on a centre and 1 point on a share nine times in ten, but another choice of orbitals often changes a share by 10 to 60% of itself, and typically moves a centre by 0.1 eV, or by 0.3 for an early metal's d and 0.7 for a metal's p."}, "notes": ["Our DFT code projects the states on free atoms' orbitals, made orthogonal by Löwdin's method, and our own script averages over energy, so counts and shares are approximate.", "A shell's centre is the mean energy of the middle 80% of its filled states, over all its element's atoms, and its marks are the means around their 10% and 90% points. Its count includes its share of the bonds, so a formally empty shell has one too.", "Energies are from the valence-band top, and states are counted down to −17 eV. A shell may have gaps between its marks, so its centre is a mean and needn't be a level. Weight in a distant band can pull a mark far out, and the centre too.", "The shares of the highest filled and the lowest empty state are means over any states that are degenerate with them. Those within 0.3 eV can differ, since a flatter band nearby can outweigh that state.", "The rest of the states lies in shells that aren't named, such as most elements' outer s, or in no orbital, as between the atoms.", "These states are calculated without spin–orbit coupling, which would split Pb 6p and Sn 5p, and could mix or swap the make-up of the band edges.", "The remaining notes are on the crystal's structure and ground state.", "Without spin–orbit coupling, the gap in r²SCAN+rVV10 of a compound of Pb, Bi or Po can be far wider than the real one, as it is in PbTe and Bi₂Te₃.", "With spin–orbit coupling a gap in r²SCAN+rVV10 is usually too narrow, so it needn't be nearer the real one than the gap without."], "values": {"filled_shells": {"Pb 6s": {"electrons_per_atom": 1.9, "centre_eV": -7.73, "lower_mark_eV": -10.1, "upper_mark_eV": -1.9}, "Pb 6p": {"electrons_per_atom": 1.5, "centre_eV": null, "lower_mark_eV": null, "upper_mark_eV": -1.9}, "Sn 5s": {"electrons_per_atom": 1.9, "centre_eV": -5.77, "lower_mark_eV": -9.1, "upper_mark_eV": -0.8}, "Sn 5p": {"electrons_per_atom": 1.6, "centre_eV": null, "lower_mark_eV": null, "upper_mark_eV": -2.2}, "S 3p": {"electrons_per_atom": 4.7, "centre_eV": -3.12, "lower_mark_eV": -6.2, "upper_mark_eV": -1.4}}, "shares_within_0.3_eV_of_the_valence_band_top_percent": {"S 3p": 58, "Pb 6s": 15, "Sn 5s": 13, "Pb 6p": 9, "Sn 5p": 1, "the rest": 4}, "shares_within_0.3_eV_of_the_conduction_band_bottom_percent": {"Pb 6p": 57, "Sn 5p": 11, "S 3p": 6, "Pb 6s": 1, "Sn 5s": 1, "the rest": 23}, "shares_of_the_highest_filled_state_percent": {"S 3p": 65, "Pb 6s": 17, "Sn 5s": 15, "Pb 6p": 1, "the rest": 2}, "shares_of_the_lowest_empty_state_percent": {"Pb 6p": 62, "Sn 5p": 12, "the rest": 26}}, "structure": {"cell": {"a": 7.249, "b": 12.552, "c": 7.246, "beta": 109.48}, "sites": [["Pb", "2a", 0, 0, 0], ["Pb", "4g", 0, 0.3328, 0], ["Pb", "4h", 0, 0.1667, 0.5], ["Sn", "2d", 0, 0.5, 0.5], ["S", "4i", 0.2548, 0, 0.7487], ["S", "8j", 0.2461, 0.3359, 0.7463]], "relaxed_in": "r²SCAN+rVV10", "starting_structure": "a calculated one from the Alexandria database"}, "ground_state": {"method": "r²SCAN+rVV10", "program": "our DFT code", "energy_above_hull_meV_per_atom": 19, "magnetic_order": "none"}, "notes_on_the_results": {"notes": ["Part of Pb 6p lies far down, among the s bands, which pull its lower mark down to −13.3 eV, and can pull its centre too, which comes out at −4.92 eV, so neither is given as a value.", "Part of Sn 5p lies far down, among the s bands, which pull its lower mark down to −13.2 eV, and can pull its centre too, which comes out at −4.92 eV, so neither is given as a value."]}, "run_times": {"this_property": ["Our DFT code, r²SCAN+rVV10 single point with density of states (12 atoms, 5×5×5 k-mesh, 648-point k-mesh for the density of states): 19 s on 16 vCPUs (AMD EPYC)."]}}